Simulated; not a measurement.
{"formula": "ZrNb2Fe9", "space_group": "R-3m", "property": "plasma frequency and Fermi velocity", "method": {"name": "r²SCAN", "program": "The DFT code and BoltzTraP2 26.3.1", "known_error": "In our tests on 28 metals, its plasma frequencies missed the measured ones by 13% in the median and were mostly too high, most of all in the magnets Fe and FeSn, at 1.7 and 2.6 times the measured."}, "notes": ["BoltzTraP2 interpolated the bands from 1030 irreducible k-points. The sums over the Fermi surface are at 300 K, without spin–orbit coupling. The plasma frequency is Drude's, unscreened. All electrons are taken to have one mean free path λ, which isn't calculated. Correlations that make electrons heavier are left out.", "These are the figures of the magnetic order that is given, and can change much with that order.", "The remaining notes are on the crystal's structure and ground state.", "r²SCAN puts the magnetic metals Cr, Fe and Co too low in energy beside many of their compounds, so one that has been made can seem unstable, most of all where that element is among its competing phases.", "r²SCAN can give a metal moments that are too large, or that the real one lacks, and can choose the wrong order."], "values": {"plasma_frequency_eV": 2.62, "rms_fermi_velocity_1e5_m_per_s": 2.39, "resistivity_times_mean_free_path_1e-16_ohm_m2": 18.7, "lowest_plasma_frequency_eV": 2.14, "highest_plasma_frequency_eV": 2.83, "resistivity_times_mean_free_path_along_best_axis_1e-16_ohm_m2": 16.3, "resistivity_times_mean_free_path_along_worst_axis_1e-16_ohm_m2": 26.9, "spin_polarisation_of_current_percent": 3}, "structure": {"cell": {"a": 4.892, "c": 23.668}, "sites": [["Zr", "3a", 0, 0, 0], ["Nb", "6c", 0, 0, 0.1429], ["Fe", "3b", 0, 0, 0.5], ["Fe", "6c", 0, 0, 0.333], ["Fe", "18h", 0.1657, 0.8343, 0.2484]], "relaxed_in": "r²SCAN", "starting_structure": "a calculated one from the Alexandria database"}, "ground_state": {"method": "r²SCAN", "program": "dft", "energy_above_hull_meV_per_atom": 31, "magnetic_order": "ferrimagnetic"}, "notes_on_the_results": {"notes": ["The plasma frequency is 2.83 eV in the ab plane and 2.14 along c, with a root mean square of 2.62.", "The resistivity times λ is 16.3 × 10⁻¹⁶ Ω m² in the ab plane and 26.9 along c, with a harmonic mean of 18.7.", "The mean plasma frequency is 1.88 eV for the majority spin and 1.83 eV for the minority spin, which add in squares. In these sums the two spins have 0.36 and 0.27 states per eV and atom, with root-mean-square velocities of 2.27 and 2.55 × 10⁵ m/s. With one relaxation time, the current's spin polarisation is 3%, in favour of the majority spin."]}, "run_times": {"this_property": ["r²SCAN single point with band energies, 10 runs (12 atoms, 784 k-points, spin-polarised): from 28 s (bands at 58 k-points) to 52 s (bands at 320 k-points) on 16 vCPUs (AMD EPYC), summing to 6.4 min.", "BoltzTraP2, band interpolation and Boltzmann transport, 4 runs (12 atoms, 18 bands): from 7 s (58 irreducible k-points) to 14 s (1,030 irreducible k-points) on 4 vCPUs (AMD EPYC), summing to 37 s.", "Together these used 1.8 vCPU-hours."]}}